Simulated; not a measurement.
{"formula": "Y3Ga5O12", "space_group": "Ia-3d", "property": "point defect", "of": {"defect": "Ga on Y's site"}, "method": {"name": "r²SCAN supercell at one k-point, searched from several starting structures in PBEsol, relaxed in VASP, given its energies by single points in our DFT code, corrected for its size, and set against HSE06's band edges", "program": "VASP 6.6.1 for the supercells' structures, with our DFT code for their energies, our DFT code for the band edges and the permittivity, and pydefect 0.10.1 for the correction", "known_error": "This sort of defect wasn't checked systematically, but donors' levels deeper than 0.1 eV were 0.4 eV from measured ones on average, and anion vacancies' 0.6 eV, and localised holes were up to 0.8 eV too deep; formation energies were 0.5 eV off for Schottky and Frenkel pairs, nearly all in halides, and a like calculation of neutral oxygen vacancies was 0.8 eV off. All those tests but the oxygen vacancies' had VASP's energies for the supercells, and not our DFT code's. The cells weren't relaxed again in our DFT code, which would usually change the energies only slightly. A capture's relaxation and emission peak are more sensitive to that."}, "notes": ["O₂ is taken as no richer than at 1000 K and 1 bar, and all else is at 0 K.", "The remaining notes are on the crystal's structure and ground state.", "The gap in r²SCAN is typically 20 to 30% too narrow, by our tests."], "structure": {"cell": {"a": 12.282}, "sites": [["Y", "24c", 0.125, 0, 0.25], ["Ga", "16a", 0, 0, 0], ["Ga", "24d", 0.375, 0, 0.25], ["O", "96h", 0.0276, 0.0552, 0.6499]], "relaxed_in": "r²SCAN", "starting_structure": "a measured one from the Crystallography Open Database"}, "values": {"host_band_gap_eV": 5.35, "stable_charges": [1, 0, -2], "further_charges_may_be_stable": true, "transition_levels": [{"charges": "+1/0", "above_valence_band_eV": 1.16, "below_conduction_band_eV": 4.19, "kind": "hole localised at the defect"}, {"charges": "0/-2", "above_valence_band_eV": 4.71, "below_conduction_band_eV": 0.64}], "formation_energy_with_fermi_level_at_valence_band_top_eV": {"+2": null, "+1": 0.58, "0": 1.74, "-1": 6.59, "-2": 11.16}, "formation_energy_with_fermi_level_in_mid_gap_eV": 1.74, "growth_for_these_energies": {"favours_the_defect": "most", "chemical_potentials_from_elements_at_0_K_eV": {"Ga": -3.57, "Y": -8.46}, "in_equilibrium_with": ["solid Ga₂O₃ from the Materials Project"]}, "opposite_growth": {"chemical_potentials_from_elements_at_0_K_eV": {"Ga": 0.0, "Y": -4.21}, "in_equilibrium_with": ["solid Y₂O₃ from the Materials Project"], "adds_to_formation_energy_eV": 0.68}, "unpaired_electrons": {"+1": 1, "0": 0, "-2": 0}, "capture_of_a_carrier": {"charge_before": 1, "captures": "electron", "zero_phonon_line_eV": 4.19, "relaxation_energy_eV": 1.13, "mean_phonon_energy_meV": 54, "huang_rhys_factor": 21.0, "classical_barrier_to_nonradiative_capture_eV": 2.06, "emission_peak_if_radiative_eV": 3.05, "emission_width_at_300_K_eV": 0.66}}, "ground_state": {"method": "r²SCAN", "program": "our DFT code", "energy_above_hull_meV_per_atom": 0, "magnetic_order": "none"}, "notes_on_the_results": {"notes": ["Charges from +4 to −2 were calculated, in a supercell of 80 atoms whose images lie 10.6 Å apart. There, at one mean-value k-point, away from Γ, VASP relaxed 21 defect structures with PBEsol, and then, with r²SCAN, the best at each charge that the defect held. A relaxation stops, often at its first step in the second functional, once it is predicted to gain under 4 meV more in the first or 8 meV in the second, and that gain is counted. One that runs out of steps may have up to 50 meV left. The size correction (after Kumagai and Oba) uses a static permittivity of 12.5.", "Aligned by the mean electrostatic potential, HSE06's valence-band top lies 0.77 eV below r²SCAN's, and its conduction-band bottom 0.32 eV above r²SCAN's, whose gap is 4.25 eV with the supercell's settings. Unless it is said below, a deep level stays put while those edges move, so its depth changes by that edge's shift.", "The formation energies and levels are from single points in our DFT code with r²SCAN, at the same k-point, on the structures that VASP relaxed: the perfect cell's and the defect's at charges of +3, +2, +1, 0, −1 and −2, and also as the trapped hole distorts it. The elements' energies are our DFT code's too, as the chemical potentials are. The structures, the spins, the orbitals that decide which states count and the relaxation that follows a capture are VASP's. So are r²SCAN's own gap and band edges above, and the energy by which the perfect crystal traps a carrier, which therefore compares only roughly with the energies here.", "At the level (+1/0) the hole is localised on a single O (one with 2 Ga and 1 Y neighbours). Its energy is taken from the orbital that it empties, in the distorted cell with that orbital filled, since r²SCAN would spread it out, and moves with the valence-band top from r²SCAN to HSE06. The level (0/−2) takes more than one electron at once (negative U), and there the charge −1 lies 0.14 eV higher.", "At a charge of 0, it has 6 O at 2.06 to 2.22 Å, where Y had 8 O at 2.34 to 2.44 Å (of which 2 O are now 3.00 Å away), and lies 0.5 Å off the site. At a charge of −2, it has 8 O at 2.55 to 2.60 Å and 2 Ga at 3.02 Å, where Y had 8 O at 2.34 to 2.44 Å and 2 Ga at 3.07 Å. At a charge of +1 the defect has the localised hole. 72% of its orbital is on one O, with 10% on another O nearby. The first O's 2 bonds to Ga, of 1.80 to 1.90 Å, lengthen by 0.06 Å, and its bond to Y, of 2.24 Å, lengthens by 0.17 Å. The O moves 0.20 Å relative to those neighbours.", "At a charge of +2 it or the atoms near it can rearrange, but the best such structure that was found didn't come out stable: it has 5 O at 1.91 to 2.03 Å, where Y had 8 O at 2.34 to 2.44 Å (of which 3 O are now 2.70 to 3.30 Å away), and lies 0.7 Å off the site, and one O atom has moved 1.5 Å towards the defect's site.", "At a charge of +1 the defect can capture an electron from the conduction-band bottom, which frees 4.19 eV. The atoms then move, by 2.5 amu^½ Å in mass-weighted distance, and give 1.13 eV to phonons, so the emission peaks at 3.05 eV. Of that relaxation, 0.35 eV is the correction for the cell's size, mostly for the ions' polarisation beyond it. The motion and its forces are only those within the cell. By the forces that set off that motion, the phonons' mean energy is 54 meV, and so the Huang–Rhys factor is 21. That makes the band 0.58 eV wide at half its height in the cold, and 0.66 eV at 300 K. The two states' parabolas cross 2.1 eV up, which is the classical barrier to capture without light. Any error in HSE06's gap passes into these energies. Stiff modes rule the phonons' mean energy, so the Huang–Rhys factor is a lower bound. In our tests in GaN, this method's emission peaks were 0.15 to 0.9 eV too low.", "A state at a charge of +3 isn't counted, since this method can't put a further, loosely held hole on the same footing as the trapped first one.", "By this method a hole also traps itself in the perfect crystal, by 0.60 eV, so no more than the rest of its depth binds it to the defect.", "An electron that might trap itself beside it wasn't sought. Places off the site weren't searched at a charge of 0, and so small an ion may lie lower at one. Only the nearest neighbours are listed, so longer bonds may be left out. HSE06 often makes so wide a gap too narrow, by a few tenths of an eV or, in the widest, by over 2 eV, so levels may lie further from one edge or both than is given, and one just inside the true gap may be missed. The edges' error also passes into the formation energies of charged states, and of those with a shallow or localised carrier.", "With two or more holes, this defect may have a lower structure than the search found, since the atoms around it can then bond or move in more ways than were tried. So the values that this is likeliest to change aren't given, and the others are for the structures that were found."]}, "run_times": {"this_property": ["Our DFT code, r²SCAN single point (80 atoms, 3×3×3 k-mesh): 10 s on 16 vCPUs (AMD EPYC).", "Our DFT code, r²SCAN single point, 8 runs (80 atoms, 1 k-point): from 22 s (charged cell) to 49 s (spin-polarised, charged cell) on 4 vCPUs (Intel Xeon), summing to 4.6 min.", "Our DFT code, HSE06 single point (80 atoms, 2×2×2 k-mesh): 2.6 min on 32 vCPUs (AMD EPYC).", "Our DFT code, r²SCAN single point with band energies (80 atoms, 3×3×3 k-mesh, bands at 4 k-points): 16 s on 16 vCPUs (AMD EPYC).", "Our DFT code, r²SCAN single point with band energies, 2 runs (80 atoms, 3×3×3 k-mesh, bands at 11 k-points): 64 s to 2.6 min each on 4 vCPUs (Intel Xeon).", "Our DFT code, r²SCAN DFPT Γ-point phonons, permittivity and Born charges with their ground state (80 atoms, 3×3×3 k-mesh, further k-points of its own for the field's response): 7.0 min on 16 vCPUs (AMD EPYC).", "pydefect, finite-size charge corrections, 31 runs: 2 to 4 s each on 4 vCPUs, summing to 75 s.", "Its runs, timed or not, include those on the perfect crystal, and any on an element, but not those behind its hull of competing phases."]}}